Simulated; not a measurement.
{"formula": "Fe5Si", "space_group": "Cmmm", "property": "magnetic moments under pressure", "method": {"name": "r²SCAN, from cells of slightly less and more volume with the shape and atoms relaxed, at 0 K", "program": "dft", "known_error": "In our tests of r²SCAN on three strongly magnetic metals, the net moment's fall with pressure was within 12% of the measured one in two of them, but three times too small in YFe₂, and in 29 crystals whose d ln m/d ln V was 1 or more, another meta-GGA found no magnetic order in half, and typically differed by a factor of two in the rest."}, "notes": ["The remaining notes are on the crystal's structure and ground state.", "r²SCAN puts the magnetic metals Cr, Fe and Co too low in energy beside many of their compounds, so one that has been made can seem unstable, most of all where that element is among its competing phases.", "r²SCAN can give a metal moments that are too large, or that the real one lacks, and can choose the wrong order."], "caution": "Some of these results are doubtful; see the notes after them.", "structure": {"cell": {"a": 3.904, "b": 11.68, "c": 3.041}, "sites": [["Fe", "2a", 0, 0, 0], ["Fe", "4i", 0, 0.3341, 0], ["Fe", "4j", 0, 0.1637, 0.5], ["Si", "2c", 0.5, 0, 0.5]], "relaxed_in": "r²SCAN", "starting_structure": "a calculated one from the Alexandria database"}, "values": {"log_moment_slope_with_log_volume": 0.83, "hydrostatic_bulk_modulus_GPa": 160}, "ground_state": {"method": "r²SCAN", "program": "dft", "energy_above_hull_meV_per_atom": 30, "magnetic_order": "ferromagnetic"}, "notes_on_the_results": {"notes": ["With 2% less and more volume (steps of 0.02 in ln V), and the shape and atoms relaxed, in the same magnetic order, the pressure changes by +3.51 and −2.89 GPa, which is a bulk modulus of 160 GPa. Each 1% of volume changes a by 0.23%, b by 0.18% and c by 0.59%.", "The integral of the spin density's size, which is 2.34 μB per atom, changes by −1.55% when squeezed and by +1.78% when stretched, so d ln m/d ln V is 0.83. The net moment changes by −0.185 and +0.232 μB per formula unit.", "Its elastic constants didn't settle whether the structure is mechanically stable, and these results are for it with its symmetry kept.", "The remaining notes are on the crystal's structure and ground state.", "Another structure of this formula, one from Alexandria in space group P-3m1, lies 29 meV per atom below the crystal."]}, "run_times": {"this_property": ["r²SCAN relaxation in a fixed cell, 8 runs (6 atoms, 1,188 k-points, spin-polarised): from 7 s (1 step) to 23 s (3 steps) on 16 vCPUs, summing to 2.0 min."]}}